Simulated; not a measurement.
{"formula": "CdZn7Se8", "space_group": "F-43m", "property": "vacancy", "of": {"defect": "Se vacancy", "site": ["Se", "16e", 0.8692, 0.8692, 0.8692], "charge": 0}, "method": {"name": "r²SCAN supercell, relaxed in a fixed cell", "program": "dft", "known_error": "In 25 pure metals the vacancy's energy was 0.3 eV from the measured one on average and up to 1.1 eV off, and five vacancies other than O's in compounds with a gap were 0.2 to 1.1 eV too low; no alloy or metallic compound was checked, and of magnetic compounds only two oxides, whose O vacancies were 0.3 and 0.9 eV too high."}, "notes": ["It is in a supercell of 64 atoms that repeats every 11.5 Å.", "In the compound the chemical potential of Se is at most its element's, and wherever it is lower, the vacancy costs less by as much.", "Only the neutral defect was calculated, though in a crystal with a gap a charged one may cost less.", "An element's sites are numbered in the order in which the structure lists them.", "The remaining notes are on the crystal's structure and ground state.", "The gap in r²SCAN is typically 20 to 30% too narrow, by our tests."], "structure": {"cell": {"a": 11.452}, "sites": [["Cd", "4a", 0, 0, 0], ["Zn", "4b", 0.5, 0.5, 0.5], ["Zn", "24g", 0.0007, 0.25, 0.25], ["Se", "16e", 0.3749, 0.3749, 0.3749], ["Se", "16e", 0.8692, 0.8692, 0.8692]], "relaxed_in": "r²SCAN", "starting_structure": "an ordered model of a disordered alloy, made by putting other elements into a structure from the Materials Project or the Crystallography Open Database and relaxing it with the learned potential PET-OMat"}, "values": {"formation_energy_with_its_atom_put_in_its_element_eV": 3.16, "the_same_with_no_atom_moved_eV": 4.26, "element_as": "trigonal Se (space group P3_121)", "change_of_net_moment_muB": 0.0}, "ground_state": {"method": "r²SCAN", "program": "dft", "energy_above_hull_meV_per_atom": 12, "magnetic_order": "none"}, "notes_on_the_results": {"notes": ["Of the sites that DFT relaxed, the cheapest is Se2.", "Relaxing moves the nearest atoms: 3 Zn by 0.05 Å inwards on average; 1 Cd by 1.16 Å inwards. The distances that shorten by 0.4 Å or more, to under 3.6 Å, are 3 Cd–Zn from 4.05 to 3.09 Å.", "The crystal's gap in r²SCAN is 1.68 eV, and the vacancy leaves no level deep in it, and no free electrons or holes. Its filled levels lie in the valence band or near it, so any electrons that it frees lie that low, which doesn't rule out a deep donor.", "A learned potential (PET-OMat) gave DFT its first guess, and found no other low minimum by pushing the atoms around this vacancy. From the undistorted crystal, DFT reached the same energy. A further site was relaxed only with that potential, which puts Se1 higher, though it can misrank them."]}, "run_times": {"this_property": ["The learned potential PET-OMat, relaxations of a supercell with a vacancy (63 atoms, 2 defect positions): 40 s on 16 vCPUs (AMD EPYC).", "r²SCAN relaxation in a fixed cell, 3 runs (4 k-points): from 24 s (63 atoms, 5 steps) to 37 s (63 atoms, 9 steps) on 16 vCPUs (AMD EPYC), summing to 92 s.", "r²SCAN single point, 5 runs (63 atoms): from 24 s (4 k-points, spin-polarised) to 53 s (3×3×3 k-mesh) on 16 vCPUs (AMD EPYC), summing to 2.5 min.", "r²SCAN single point, 3 runs: from 8 s (16 atoms, 16 k-points) to 45 s (63 atoms, 4 k-points) on 4 vCPUs (AMD EPYC), summing to 63 s.", "Together these used 80 vCPU-minutes.", "Its runs, timed or not, include those on the perfect crystal, but not any shared ones behind its element's energy."]}}